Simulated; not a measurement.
{"formula": "Rb2WF6", "space_group": "P-3m1", "property": "magnetocrystalline anisotropy and orbital moments", "method": {"name": "r²SCAN with spin–orbit coupling", "program": "dft", "known_error": "Our tests hardly cover such a crystal, and so don't give its error."}, "notes": ["These values belong to the calculated collinear order, which may well not be the real one, and another order would have others.", "With 4d and 5d ions we have set three insulators against measurements, whose sizes are uncertain by a factor of two or three. For SrRu₂O₆ and NaOsO₃ r²SCAN gave the measured easy axis, but a smaller size, by up to about five times, or fifteen with canting left out. For (NH₄)₂ReF₆, with rubidium standing in for its ammonium, it gave about twice the size that a powder's susceptibility suggests, and the other sign.", "The finest k-mesh has 432 points, with a smearing of 0.05 eV.", "The anisotropy is for 0 K, and includes the dipolar energy.", "The remaining notes are on the crystal's structure and ground state.", "The gap in r²SCAN+U may be too narrow, but a U on Mo or W can also open a gap in a crystal that is really a metal.", "The magnetic orders were compared without spin–orbit coupling, which is strong on W, and can change which is lowest.", "r²SCAN+U can choose the wrong magnetic order, or give one to a crystal that really has none."], "caution": "Some of these results are doubtful; see the notes after them.", "values": {"anisotropy_constant_MJ_per_m3": -28.6, "anisotropy_energy_meV_per_magnetic_atom": -27, "easy_plane_at_right_angles_to": "c", "direction_is_clear_of_the_known_error": null, "spin_magnetisation_T": 0.15}, "structure": {"cell": {"a": 6.005, "c": 4.82}, "sites": [["Rb", "2d", "1/3", "2/3", 0.2978], ["W", "1a", 0, 0, 0], ["F", "6i", 0.1574, 0.8426, 0.7686]], "relaxed_in": "r²SCAN+U (U = 3 eV on W)", "starting_structure": "a calculated one, made by putting other elements into a structure from the Materials Project or the Crystallography Open Database and relaxing it with the learned potential PET-OMat"}, "ground_state": {"method": "r²SCAN+U", "program": "dft", "energy_above_hull_meV_per_atom": 0, "magnetic_order": "ferromagnetic", "kind_of_order_is_decided_in_this_method": false}, "notes_on_the_results": {"notes": ["Its anisotropy is larger than any that has been measured without f electrons, so it is probably much too high.", "These values may be far off, even in sign, since it is an insulator whose W has 2 of one spin's d orbitals, and none of the other's, over 80% full.", "The anisotropy is from self-consistent runs with spin–orbit coupling, since second variation fails for it. In r²SCAN, without the coupling, the spin moments within atomic spheres are W 0.93, F 0.04 μB. This calculation leaves out the U, so its moments and gap differ from the ground state's. Without spin–orbit coupling, and on a rough k-mesh, the gap is about 0.6 eV. With the coupling, the narrowest in the self-consistent runs is 0.51 eV.", "The spins come out lying in the plane at right angles to c. Along c they cost 26.83 meV per magnetic atom more, so K = −28.57 MJ/m³.", "No orbital moments are given, since they come from second variation, which fails for this crystal.", "The anisotropy field 2|K|/M would be 463.6 T, but no field, magnetic hardness or energy product is given as a value where μ₀M is under 0.2 T.", "The remaining notes are on the crystal's structure and ground state.", "The lowest calculated mixture of competing phases rests on the fitted energy of W, with which that metal's compounds are usually off by 0.1 eV for each of its atoms, and seldom by over 0.3. Alloys and other metal-rich compounds of W are left out in r²SCAN+U, and one of them might lower the mixture.", "The magnetic order is undecided, since the lowest states are too close to rank with confidence.", "The gap depends on the order: in r²SCAN+U and on the same k-points, another state, with opposed spins and no net moment, has a gap that is 0.06 eV wider."]}, "run_times": {"this_property": ["r²SCAN single point with force-theorem magnetic anisotropy, stopped by an error (9 atoms, 80 k-points, spin-polarised): 10 s on 16 vCPUs (AMD EPYC).", "r²SCAN single point, 2 runs (9 atoms, spin-polarised): 6 s (80 k-points) and 9 s (150 k-points) on 4 vCPUs (AMD EPYC).", "pymatgen, Ewald sums of magnetic dipoles: 1 s on 4 vCPUs (Intel Xeon).", "r²SCAN+SOC single point, 2 runs (9 atoms, 150 k-points): 31 to 68 s each on 4 vCPUs (AMD EPYC).", "r²SCAN+SOC single point, 2 runs (9 atoms, 432 k-points): 35 s to 1.9 min each on 16 vCPUs (Intel Xeon).", "Together these used 51 vCPU-minutes."]}}